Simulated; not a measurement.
{"material": "amorphous SiO₂/largely crystalline HfO₂ with an oxide layer of Nd", "family": "dipole layers between amorphous silica and largely crystalline hafnia", "design": {"dopant": "Nd", "codopant": null, "share": 50}, "added_cations_1e14_per_cm2": {"Nd": 7.26}, "method": "Learned potentials made this structure. NEP89 quenched the two films, and PET-MAD relaxed them, and then, with every mass set to 25 u, melted the middle of the stack at 5000 K, held it at 3200 K for 4.5 ps, cooled it to 1400 K in 9 ps and then to 100 K, and relaxed it. r²SCAN in our DFT code at 500 eV (PAW, Γ point, dipole correction) then relaxed it for up to 12 steps, towards 0.12 eV/Å. Atoms tagged 0 stayed where the potentials put them, and those tagged 2 moved as one body. The undoped stacks' and crystalline oxides' values were calculated beforehand in our DFT code, with the same PAW files. A threshold shift is the vacuum step of a blank, which is the same stack with a layer of HfO₂, less this stack's. The learned potential is poor for open 4f shells, so it melted La in place of Nd, and only the DFT relaxation tells the two apart. There Nd is trivalent, with its 4f electrons held in the core, so their levels are left out of the gap.", "check_against_measurements": "This method missed its check: for six elements, differences between mean shifts were 0.32 V off, where 0.25 was allowed and predicting no change gives 0.44. That supports a large change's direction, and not its size. The other quantities are unchecked. No measured shift was compared for Nd.", "limits": "There is no silicon channel, gate metal or fixed charge, and the layer was put at the interface by hand. The potentials have no explicit long-range electrostatics. PET-MAD's energies favour large dipoles more than r²SCAN's do, so it probably exaggerates differences between layers. The slab's free faces can set its gap. The melt's height is fixed by an assumed volume for each oxide, which the added thickness mostly repeats.", "note": "This is one small glass. Its step scatters from glass to glass by 0.6 to 1.2 V, depending on the layer, so only the mean of many is a prediction. A state's shares are as our DFT code divides it among the atoms, and another division would give other shares.", "caution": "Some of these results are doubtful; see the notes after them.", "zero_of_the_shifts": "The blank only adds HfO₂ to HfO₂, which should shift nothing, yet its vacuum step lies 0.26 ± 0.05 V from that of the stack with no layer, for an unknown cause. So the zero of these shifts is unsure by about that much, and those from the blank were mostly more negative than the measured ones.", "threshold_shift_of_all_cells_V": {"mean": -0.508, "standard_error": 0.069, "cells": 127, "mean_from_the_stack_with_no_layer": -0.242}, "r2SCAN": {"vacuum_step_hafnia_less_silica_eV": -1.657, "slab_gap_eV": 3.971, "highest_filled_state_shares": {"Si": 0.02, "O": 0.95, "Hf": 0.0, "Nd": 0.03}, "lowest_empty_state_shares": {"Si": 0.0, "O": 0.41, "Hf": 0.58, "Nd": 0.01}, "threshold_shift_V": -0.648, "largest_force_left_eV_per_angstrom": 0.112, "dopants": {"Nd": {"effective_coordination_number": 5.81, "oxygen_bond_angstrom": 2.407, "share_of_its_oxygens_on_Si": 0.72, "share_of_its_oxygens_on_Hf": 0.42}}, "Si_O_Si_bridges": 37, "oxygens_on_one_Si": 22, "O_O_bonds": 0}, "structure_from_the_learned_potentials": {"cell_angstrom": [10.5, 10.5, 30.0], "elements": "Si O Si Si Si O O Si O O Si O O O O O Si O Si O O O O Si O Si Si O O O O Si O O O Si Si Si O O O Si Si Si Si O Si O O O O O O Si O O Si O O O O O O O O O Si O O Si O O Hf Hf O O O O Hf O Hf O O O O O O O Hf O O O O Hf Hf O O O Hf Hf O O Hf Hf O O O Hf O O O O O O O Hf Hf O Hf O O O O O O O O Hf O Hf O Hf Hf O O Hf O Hf O Hf O Hf Hf O O O O Nd O Nd O Nd Nd O Nd O Nd O O Nd O Nd O O", "tags": "00010100000110000111010101100011010000111011011010101100001101001110101121222121112211121121222212212221221122112221221111221112121121122122111111111111111111111111", "positions_angstrom": [[4.517, 4.554, 6.468], [3.075, 4.313, 7.162], [4.161, 9.939, 6.486], [5.583, 0.777, 11.485], [8.043, 7.101, 6.551], [4.216, 0.451, 10.526], [4.951, 3.144, 5.812], [3.866, 0.668, 8.966], [1.1, 3.578, 8.828], [8.564, 9.489, 8.917], [5.426, 1.963, 6.829], [8.793, 9.866, 11.637], [9.869, 3.573, 10.783], [9.339, 2.092, 8.557], [1.422, 2.11, 6.721], [8.844, 5.83, 5.955], [1.598, 0.598, 7.302], [6.938, 3.122, 17.103], [1.811, 6.006, 16.985], [6.835, 0.586, 10.418], [9.036, 8.365, 6.613], [0.351, 2.37, 16.156], [6.899, 2.22, 7.394], [5.526, 3.054, 16.325], [2.257, 0.732, 8.78], [6.006, 7.248, 11.141], [7.796, 9.764, 10.332], [7.51, 6.721, 8.049], [4.508, 1.939, 8.183], [8.569, 0.456, 6.66], [4.892, 7.997, 14.334], [3.91, 7.361, 13.151], [5.689, 4.797, 7.575], [0.424, 4.269, 14.047], [2.621, 10.382, 6.266], [6.006, 6.187, 8.348], [9.541, 4.578, 6.67], [8.461, 1.982, 7.175], [5.811, 6.103, 9.958], [6.764, 6.674, 12.438], [6.84, 8.475, 10.507], [9.264, 9.726, 7.45], [5.576, 0.048, 16.98], [9.509, 5.044, 14.316], [1.624, 3.633, 7.276], [0.678, 0.021, 12.717], [9.598, 0.267, 12.787], [5.227, 0.574, 6.014], [4.507, 7.645, 11.634], [0.638, 4.596, 6.411], [8.607, 4.429, 13.102], [5.017, 7.252, 7.627], [9.188, 1.847, 12.666], [1.21, 3.405, 15.162], [9.304, 4.631, 8.304], [4.519, 5.859, 5.477], [5.155, 7.275, 6.0], [0.322, 10.137, 7.494], [4.969, 2.114, 12.182], [2.761, 6.98, 16.177], [6.736, 7.377, 5.616], [4.044, 5.779, 13.544], [4.384, 8.617, 5.579], [4.37, 9.854, 8.125], [2.455, 8.039, 13.184], [7.297, 3.24, 11.308], [8.742, 3.24, 11.924], [8.979, 3.137, 6.154], [2.392, 2.506, 14.564], [10.008, 3.449, 9.189], [8.906, 10.383, 18.747], [1.631, 4.529, 16.29], [3.759, 2.908, 23.002], [1.962, 6.56, 20.372], [9.002, 1.497, 22.517], [3.761, 1.536, 24.477], [2.012, 4.026, 22.7], [3.746, 7.885, 20.817], [0.26, 2.912, 22.998], [8.653, 5.247, 18.458], [5.57, 1.266, 20.472], [5.534, 8.044, 18.939], [5.508, 1.498, 22.516], [3.757, 6.796, 24.448], [5.704, 3.86, 14.934], [4.218, 3.758, 17.018], [7.305, 2.632, 20.838], [2.014, 9.283, 22.688], [5.517, 6.504, 20.361], [2.045, 10.465, 18.772], [7.26, 4.357, 24.521], [0.18, 7.903, 20.748], [3.756, 4.354, 24.523], [0.262, 8.166, 22.969], [5.508, 5.504, 24.086], [9.008, 4.023, 22.706], [5.078, 1.44, 16.243], [3.765, 9.592, 24.507], [9.012, 0.242, 24.094], [0.268, 9.25, 18.92], [5.507, 4.024, 22.71], [0.262, 4.356, 24.515], [7.262, 8.163, 22.973], [3.842, 3.937, 19.114], [0.259, 6.796, 24.44], [5.505, 6.751, 22.494], [5.541, 5.229, 18.738], [9.007, 6.487, 20.324], [5.517, 9.281, 22.691], [2.012, 6.756, 22.49], [3.89, 0.106, 20.441], [0.256, 0.098, 20.456], [7.257, 1.538, 24.478], [0.264, 9.594, 24.507], [0.261, 1.537, 24.468], [8.805, 6.383, 16.75], [3.764, 8.164, 22.97], [7.257, 6.796, 24.449], [7.175, 3.834, 19.078], [7.311, 7.874, 20.829], [8.863, 2.491, 18.778], [6.007, 0.2, 18.571], [9.004, 6.752, 22.491], [7.266, 9.593, 24.512], [7.272, 0.056, 20.723], [5.435, 2.687, 19.113], [8.88, 7.827, 18.672], [2.011, 5.504, 24.079], [3.718, 5.385, 20.564], [7.257, 2.91, 23.004], [2.223, 2.616, 18.776], [7.306, 9.152, 19.259], [9.009, 5.504, 24.081], [2.311, 5.455, 18.468], [0.251, 5.409, 20.271], [5.514, 0.242, 24.095], [2.015, 1.5, 22.515], [9.038, 1.27, 20.408], [9.012, 9.281, 22.689], [2.015, 0.242, 24.092], [0.212, 9.81, 16.911], [2.01, 1.344, 20.392], [3.686, 9.112, 19.112], [1.998, 7.987, 18.902], [0.279, 2.577, 20.782], [3.699, 2.64, 20.886], [9.566, 6.671, 14.534], [5.765, 4.27, 12.632], [7.126, 7.079, 16.023], [0.199, 3.845, 18.499], [9.088, 10.201, 14.254], [4.95, 6.117, 15.839], [2.884, 0.639, 12.991], [6.899, 10.007, 16.251], [7.047, 8.671, 13.982], [4.192, 9.717, 17.16], [2.468, 1.046, 16.668], [5.705, 10.212, 12.691], [0.328, 6.655, 17.088], [0.974, 8.499, 14.796], [8.995, 4.618, 15.814], [8.971, 0.885, 16.503], [7.282, 5.355, 20.584], [2.453, 10.213, 14.935]]}, "structure_after_r2SCAN": {"cell_angstrom": [10.5, 10.5, 30.0], "elements": "Si O Si Si Si O O Si O O Si O O O O O Si O Si O O O O Si O Si Si O O O O Si O O O Si Si Si O O O Si Si Si Si O Si O O O O O O Si O O Si O O O O O O O O O Si O O Si O O Hf Hf O O O O Hf O Hf O O O O O O O Hf O O O O Hf Hf O O O Hf Hf O O Hf Hf O O O Hf O O O O O O O Hf Hf O Hf O O O O O O O O Hf O Hf O Hf Hf O O Hf O Hf O Hf O Hf Hf O O O O Nd O Nd O Nd Nd O Nd O Nd O O Nd O Nd O O", "tags": "00010100000110000111010101100011010000111011011010101100001101001110101121222121112211121121222212212221221122112221221111221112121121122122111111111111111111111111", "positions_angstrom": [[4.517, 4.554, 6.468], [3.075, 4.313, 7.162], [4.161, 9.939, 6.486], [5.575, 0.929, 11.384], [8.043, 7.101, 6.551], [4.162, 0.461, 10.532], [4.951, 3.144, 5.812], [3.866, 0.668, 8.966], [1.1, 3.578, 8.828], [8.564, 9.489, 8.917], [5.426, 1.963, 6.829], [8.559, 9.867, 11.564], [9.909, 3.51, 10.784], [9.339, 2.092, 8.557], [1.422, 2.11, 6.721], [8.844, 5.83, 5.955], [1.598, 0.598, 7.302], [6.942, 3.088, 16.592], [1.81, 6.174, 16.51], [6.736, 0.684, 10.215], [9.036, 8.365, 6.613], [0.292, 2.497, 15.752], [6.899, 2.22, 7.394], [5.519, 3.166, 15.812], [2.257, 0.732, 8.78], [5.88, 7.384, 10.993], [7.645, 9.828, 10.201], [7.51, 6.721, 8.049], [4.508, 1.939, 8.183], [8.569, 0.456, 6.66], [4.803, 8.102, 14.027], [3.801, 7.414, 12.905], [5.689, 4.797, 7.575], [0.284, 4.344, 13.609], [2.621, 10.382, 6.266], [6.006, 6.187, 8.348], [9.541, 4.578, 6.67], [8.461, 1.982, 7.175], [5.753, 6.096, 9.945], [6.702, 6.87, 12.268], [6.632, 8.58, 10.243], [9.264, 9.726, 7.45], [5.51, 0.219, 16.461], [9.405, 5.169, 13.94], [1.624, 3.633, 7.276], [0.511, 0.35, 12.142], [9.47, 0.359, 12.537], [5.227, 0.574, 6.014], [4.377, 7.797, 11.399], [0.638, 4.596, 6.411], [8.408, 4.526, 12.818], [5.017, 7.252, 7.627], [8.861, 1.886, 12.608], [1.102, 3.553, 14.758], [9.304, 4.631, 8.304], [4.519, 5.859, 5.477], [5.155, 7.275, 6.0], [0.322, 10.137, 7.494], [4.904, 2.296, 11.944], [2.907, 7.051, 15.81], [6.736, 7.377, 5.616], [4.088, 5.829, 13.203], [4.384, 8.617, 5.579], [4.37, 9.854, 8.125], [2.261, 7.825, 12.937], [7.269, 3.306, 10.931], [8.609, 3.264, 11.741], [8.979, 3.137, 6.154], [2.31, 2.686, 14.165], [10.008, 3.449, 9.189], [8.91, 10.494, 18.194], [1.497, 4.702, 15.852], [3.779, 3.014, 22.447], [1.975, 6.679, 19.833], [9.022, 1.603, 21.962], [3.781, 1.641, 23.921], [2.032, 4.132, 22.145], [3.767, 8.004, 20.278], [0.28, 3.017, 22.442], [8.735, 5.362, 17.984], [5.584, 1.388, 19.919], [5.541, 8.183, 18.401], [5.528, 1.603, 21.961], [3.777, 6.901, 23.892], [5.781, 4.006, 14.468], [4.258, 3.964, 16.496], [7.343, 2.745, 20.282], [2.034, 9.388, 22.133], [5.544, 6.622, 19.796], [2.075, 10.583, 18.276], [7.28, 4.462, 23.965], [0.197, 8.021, 20.208], [3.776, 4.459, 23.967], [0.283, 8.271, 22.413], [5.528, 5.61, 23.531], [9.028, 4.128, 22.15], [4.944, 1.595, 15.748], [3.786, 9.697, 23.951], [9.032, 0.347, 23.539], [0.307, 9.379, 18.386], [5.528, 4.129, 22.155], [0.282, 4.462, 23.96], [7.282, 8.268, 22.417], [3.848, 4.064, 18.556], [0.279, 6.901, 23.885], [5.525, 6.856, 21.939], [5.601, 5.377, 18.165], [9.026, 6.59, 19.789], [5.537, 9.386, 22.136], [2.032, 6.861, 21.935], [3.912, 0.228, 19.932], [0.262, 0.216, 19.918], [7.277, 1.643, 23.922], [0.284, 9.699, 23.951], [0.282, 1.642, 23.912], [8.839, 6.578, 16.307], [3.784, 8.269, 22.415], [7.277, 6.902, 23.894], [7.218, 3.945, 18.527], [7.336, 7.995, 20.27], [8.899, 2.593, 18.224], [5.961, 0.336, 18.053], [9.024, 6.858, 21.936], [7.286, 9.698, 23.956], [7.285, 0.168, 20.169], [5.454, 2.853, 18.611], [8.901, 7.946, 18.13], [2.031, 5.61, 23.524], [3.757, 5.51, 20.001], [7.277, 3.015, 22.448], [2.259, 2.719, 18.198], [7.304, 9.27, 18.699], [9.029, 5.609, 23.526], [2.231, 5.558, 17.994], [0.267, 5.524, 19.77], [5.535, 0.347, 23.54], [2.035, 1.605, 21.96], [9.047, 1.374, 19.852], [9.032, 9.386, 22.134], [2.035, 0.347, 23.537], [0.311, 10.041, 16.43], [2.042, 1.469, 19.837], [3.7, 9.243, 18.588], [2.023, 8.11, 18.379], [0.305, 2.701, 20.213], [3.698, 2.765, 20.336], [9.49, 6.797, 14.116], [5.754, 4.43, 12.232], [7.13, 7.259, 15.673], [0.243, 3.935, 18.042], [9.228, 10.179, 14.02], [5.018, 6.2, 15.408], [2.628, 1.056, 12.512], [6.869, 10.217, 15.767], [6.998, 8.795, 13.719], [4.14, 9.869, 16.631], [2.354, 1.06, 16.116], [5.85, 10.435, 12.594], [0.389, 6.981, 16.498], [0.863, 8.632, 14.4], [8.976, 4.762, 15.459], [8.933, 1.051, 16.07], [7.293, 5.462, 20.057], [2.355, 10.354, 14.296]]}, "notes_on_the_results": {"known_limit": "Where our DFT code holds a lanthanide's 4f shell in the core, it uses pslibrary's PAW files with an added f projector. That projector was set by agreement with VASP, so a repeat in VASP isn't wholly independent. "}, "run_times": ["melt and quench of 2 cells with the learned potential PET-MAD, 64 runs (164 atoms): 2,869 to 5,592 s each on 4 vCPUs (AMD EPYC, Intel Xeon).", "r²SCAN relaxation in our DFT code, 127 runs (164 atoms): 146 to 1,504 s each on 16 vCPUs (AMD EPYC, Intel Xeon).", "HSE06 single point in our DFT code, 4 runs (164 atoms): 504 to 680 s each on 16 vCPUs (AMD EPYC, Intel Xeon)."]}